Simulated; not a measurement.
{"formula": "Ti3WCo2", "space_group": "P4/mmm", "property": "plasma frequency and Fermi velocity", "method": {"name": "r²SCAN", "program": "The DFT code and BoltzTraP2 26.3.1", "known_error": "In our tests on 28 metals, its plasma frequencies missed the measured ones by 13% in the median and were mostly too high, most of all in the magnets Fe and FeSn, at 1.7 and 2.6 times the measured."}, "notes": ["BoltzTraP2 interpolated the bands from 1416 irreducible k-points. The sums over the Fermi surface are at 300 K, without spin–orbit coupling. The plasma frequency is Drude's, unscreened. All electrons are taken to have one mean free path λ, which isn't calculated. Correlations that make electrons heavier are left out.", "These are the figures of the magnetic order that is given, and can change much with that order.", "The remaining notes are on the crystal's structure and ground state.", "r²SCAN puts the magnetic metals Cr, Fe and Co too low in energy beside many of their compounds, so one that has been made can seem unstable, most of all where that element is among its competing phases.", "r²SCAN can give a metal moments that are too large, or that the real one lacks, and can choose the wrong order."], "caution": "The crystal's structure or ground state is in some doubt; see the notes after the results.", "values": {"plasma_frequency_eV": 4.58, "rms_fermi_velocity_1e5_m_per_s": 4.03, "resistivity_times_mean_free_path_1e-16_ohm_m2": 9.92, "lowest_plasma_frequency_eV": 3.59, "highest_plasma_frequency_eV": 5.0, "resistivity_times_mean_free_path_along_best_axis_1e-16_ohm_m2": 8.46, "resistivity_times_mean_free_path_along_worst_axis_1e-16_ohm_m2": 15.1, "spin_polarisation_of_current_percent": 10}, "structure": {"cell": {"a": 3.045, "c": 9.224}, "sites": [["Ti", "1a", 0, 0, 0], ["Ti", "2g", 0, 0, 0.3232], ["W", "1d", 0.5, 0.5, 0.5], ["Co", "2h", 0.5, 0.5, 0.1573]], "relaxed_in": "r²SCAN", "starting_structure": "a calculated one from the Alexandria database"}, "ground_state": {"method": "r²SCAN", "program": "dft", "energy_above_hull_meV_per_atom": 63, "magnetic_order": "ferromagnetic", "kind_of_order_is_decided_in_this_method": false}, "notes_on_the_results": {"notes": ["The plasma frequency is 5.00 eV in the ab plane and 3.59 along c, with a root mean square of 4.58.", "The resistivity times λ is 8.46 × 10⁻¹⁶ Ω m² in the ab plane and 15.1 along c, with a harmonic mean of 9.92.", "The mean plasma frequency is 3.40 eV for the majority spin and 3.08 eV for the minority spin, which add in squares. In these sums the two spins have 0.45 and 0.26 states per eV and atom, with root-mean-square velocities of 3.75 and 4.49 × 10⁵ m/s. With one relaxation time, the current's spin polarisation is 10%, in favour of the majority spin.", "The remaining notes are on the crystal's structure and ground state.", "The magnetic order is undecided, since the lowest states are too close to rank with confidence."]}, "run_times": {"this_property": ["r²SCAN single point with band energies (6 atoms, 1,024 k-points, bands at 98 k-points, spin-polarised): 31 s on 4 vCPUs (AMD EPYC).", "r²SCAN single point with band energies, 7 runs (6 atoms, 1,024 k-points, spin-polarised): from 13 s (bands at 216 k-points) to 19 s (bands at 528 k-points) on 16 vCPUs (AMD EPYC), summing to 1.9 min.", "BoltzTraP2, band interpolation and Boltzmann transport, 4 runs (6 atoms, 12 bands): from 8 s (528 irreducible k-points) to 27 s (1,416 irreducible k-points) on 4 vCPUs (AMD EPYC), summing to 55 s.", "Together these used 36 vCPU-minutes."]}}